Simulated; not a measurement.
{"formula": "FeB4", "space_group": "Pnnm", "property": "orbital make-up of the electronic states", "method": {"name": "r²SCAN, with Löwdin's projections of the states", "program": "our DFT code", "known_error": "In our tests on 61 crystals, our DFT code and VASP agreed within 0.05 eV on a centre and 1 point on a share nine times in ten, but another choice of orbitals often changes a share by 10 to 60% of itself, and typically moves a centre by 0.1 eV, or by 0.3 for an early metal's d and 0.7 for a metal's p."}, "notes": ["Our DFT code projects the states on free atoms' orbitals, made orthogonal by Löwdin's method, and our own script averages over energy, so counts and shares are approximate.", "A shell's centre is the mean energy of the middle 80% of its filled states, over all its element's atoms, and its marks are the means around their 10% and 90% points. Its count includes its share of the bonds, so a formally empty shell has one too.", "Energies are from the Fermi level, and states are counted down to −12 eV, or −17 for B 2p. A shell may have gaps between its marks, so its centre is a mean and needn't be a level. Weight in a distant band can pull a mark far out, and the centre too.", "Densities of states are of both spins, and are converged to about 5%, except beside narrow peaks and in dips. Those at the Fermi level are averaged over about 0.1 eV, so beside a steep edge they take in its tail.", "The rest of the states lies in shells that aren't named, such as most elements' outer s, or in no orbital, as between the atoms. Most metals' empty p shells aren't projected on, so their neighbours' counts and shares take in part of that weight.", "The remaining notes are on the crystal's structure and ground state.", "The measured crystal that matches it was made under high pressure, and may be only metastable at normal pressure.", "r²SCAN puts the magnetic metals Cr, Fe and Co too low in energy beside many of their compounds, so one that has been made can seem unstable, most of all where that element is among its competing phases."], "caution": "The crystal's structure or ground state is in some doubt; see the notes after the results.", "values": {"filled_shells": {"Fe 3d": {"electrons_per_atom": 6.8, "centre_eV": -3.36, "lower_mark_eV": -6.9, "upper_mark_eV": -1.0}, "B 2p": {"electrons_per_atom": 2.4, "centre_eV": -6.63, "lower_mark_eV": -12.1, "upper_mark_eV": -2.9}}, "states_at_the_fermi_level_per_eV_per_atom": 0.29, "mean_states_per_eV_per_atom_in_ranges_from_the_fermi_level": {"−1.5 to 0 eV": 0.25, "−0.3 to 0 eV": 0.18, "0 to 0.3 eV": 0.44, "0 to 1.5 eV": 0.36}, "shares_at_the_fermi_level_percent": {"Fe 3d": 53, "B 2p": 42, "the rest": 5}, "states_at_the_fermi_level_per_eV_per_atom_of_its_element": {"Fe 3d": 0.77, "B 2p": 0.15}}, "structure": {"cell": {"a": 4.515, "b": 5.251, "c": 2.997}, "sites": [["Fe", "2a", 0, 0, 0], ["B", "4g", 0.1618, 0.3731, 0], ["B", "4g", 0.2478, 0.6874, 0]], "relaxed_in": "r²SCAN", "starting_structure": "a measured one from the Crystallography Open Database"}, "ground_state": {"method": "r²SCAN", "program": "our DFT code", "energy_above_hull_meV_per_atom": 14, "magnetic_order": "ferromagnetic", "kind_of_order_is_decided_in_this_method": false}, "notes_on_the_results": {"notes": ["Within 1.5 eV of the Fermi level the density of states, per eV and atom and averaged over about 0.1 eV, is highest (0.57) at −1.10 eV. It stays above half of that from −1.33 to −0.88 eV. Within 1.5 eV of the Fermi level it is lowest (0.11) at −0.40 eV.", "The remaining notes are on the crystal's structure and ground state.", "The magnetic order is undecided, since the lowest states are too close to rank with confidence. DFT often gives a metal weak moments that the real one lacks, so this one's may not be real."]}, "run_times": {"this_property": ["Our DFT code, r²SCAN single point with density of states (10 atoms, 672 k-points, 4,290-point k-mesh for the density of states, spin-polarised): 41 s on 16 vCPUs (AMD EPYC)."]}}